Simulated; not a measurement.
{"formula": "Mg2VN3", "space_group": "Cmc2_1", "property": "point defect", "of": {"defect": "interstitial H"}, "method": {"name": "DD-RSH-CAM supercell at one k-point, with the atoms held where r²SCAN left them after a search in PBEsol, and corrected for its size", "program": "Our DFT code for the hybrid's energies, with VASP 6.6.1 for the search and the defect's orbitals, our DFT code for the band gap and the permittivities, and pydefect 0.10.1 for the correction", "known_error": "This sort of defect wasn't checked systematically, but donors' levels deeper than 0.1 eV were 0.4 eV from measured ones on average, and anion vacancies' 0.2 eV. Those checks against measurement, and any on this hybrid's levels in the notes, took its energies from VASP, and weren't repeated with our DFT code's, which are used here."}, "notes": ["Charges from +1 to −1 were calculated, in a supercell of 72 atoms whose images lie 9.8 Å apart. There, at one mean-value k-point, away from Γ, VASP relaxed twelve defect structures with PBEsol, and then, with r²SCAN, the best at each charge that the defect held. A relaxation stops, often at its first step in the second functional, once it is predicted to gain under 4 meV more in the first or 8 meV in the second, and that gain is counted. One that runs out of steps may have up to 50 meV left. The size correction (after Kumagai and Oba) uses a static permittivity of 10.4 to 14.4 by axis.", "Only its likeliest places were calculated, so a lower one may have been missed. Only the nearest neighbours are listed, so longer bonds may be left out.", "The remaining notes are on the crystal's structure and ground state.", "The gap in r²SCAN is typically 20 to 30% too narrow, by our tests."], "caution": "Some of these results are doubtful; see the notes after them.", "values": {"host_band_gap_eV": 3.75, "stable_charges": [1, 0], "transition_levels": [{"charges": "+1/0", "above_valence_band_eV": 2.05, "below_conduction_band_eV": 1.69}]}, "structure": {"cell": {"a": 9.849, "b": 5.788, "c": 5.05}, "sites": [["Mg", "8b", 0.1648, 0.1661, 0], ["V", "4a", 0, 0.3361, 0.4943], ["N", "4a", 0, 0.3641, 0.1296], ["N", "8b", 0.1484, 0.1839, 0.5824]], "relaxed_in": "r²SCAN", "starting_structure": "a calculated one from the Materials Project"}, "ground_state": {"method": "r²SCAN", "program": "our DFT code", "energy_above_hull_meV_per_atom": 0, "magnetic_order": "none"}, "notes_on_the_results": {"notes": ["VASP then ran DD-RSH-CAM on four of the defect's structures and on the perfect cell, with the atoms held. Those are the states that were stable in r²SCAN or might become so, and the hybrid hasn't tested any other charge. The valence-band top is the perfect cell's highest level, moved by r²SCAN's step from its k-point to the true top, and the gap of 3.7 eV is DD-RSH-CAM's by our DFT code. DD-RSH-CAM's share of exact exchange falls from 100% at short range to 18% at long range, which is the inverse of the crystal's electronic permittivity, and is half way between at 0.4 Å. Where a band edge is made of d levels whose shell isn't full, DD-RSH-CAM's gap can be far too wide: by 1 to 3 eV in the monoxides from MnO to NiO (Liu et al., 2020, J. Phys.: Condens. Matter 32, 015502). In our tests it is 0.7 eV too wide in TiO₂, whose shell is empty, and in LiCoO₂, whose cobalt has no moment, it is 6.5 eV where HSE06 gives 4.2. Our DFT code then ran each of VASP's DD-RSH-CAM supercells again, with its own PAW files, starting from VASP's spins, and sought no other spin. The hybrid's energies and forces, the potentials for its size corrections and the perfect cell's levels are all our DFT code's. VASP's runs give only the shapes and heights of the defect's orbitals, which decide whether a state counts, and the atoms' shares of the spin.", "As the Fermi level rises through the gap, the defect's charge goes from +1 to 0. (+1/0) lies 2.05 eV above the valence-band top and 1.69 eV below the conduction-band bottom. No negative state was found to be stable in the gap.", "Counting from the valence-band top, the study from r²SCAN's energies, in HSE06's gap of 3.1 eV, has (+1/0) at 2.44 eV; (0/−1) unsettled at 3.05 eV. That puts (+1/0) 0.61 eV below HSE06's conduction-band bottom. That study's energy at a charge of 0 isn't plain r²SCAN's, whose self-interaction tends to spread a carrier. The trapped electron's energy is taken from its orbital, as calculated in the same structure without that carrier.", "At a charge of +1, it has 1 N at 1.05 Å. At a charge of 0, with one unpaired electron and 86% of the atoms' spin on one V, it has 1 N at 1.04 Å.", "At a charge of 0, DD-RSH-CAM leaves a force of 1.1 eV/Å, net of any in the perfect cell, on an atom, so that state might gain up to some tenths of an eV by relaxing. With self-interaction taken out, the study in r²SCAN traps an electron 0.61 eV from the conduction-band bottom, at a charge of 0. Methods can differ by half an eV or more on such a carrier, even on one structure."]}, "run_times": {"this_property": ["Our DFT code, r²SCAN DFPT permittivity and Born charges with their ground state (12 atoms, 96 k-points, further k-points of its own for the field's response): 7 s on 16 vCPUs (AMD EPYC).", "Our DFT code, RPA@r²SCAN dielectric matrix at one q-point with its ground state (12 atoms, 4 k-points, 1,292 empty bands, 150 eV screening cutoff): 36 s on 16 vCPUs (Intel Xeon).", "Our DFT code, DD-RSH-CAM single point (12 atoms, 64 k-points): 23 s on 16 vCPUs (AMD EPYC).", "Our DFT code, DD-RSH-CAM's screened stand-in single point with band energies (12 atoms, 64 k-points, bands at 4 k-points): 48 s on 16 vCPUs (Intel Xeon).", "Our DFT code, r²SCAN single point (12 atoms, 72 k-points): 5 s on 4 vCPUs (Intel Xeon 6975P-C).", "Our DFT code, HSE06 single point with band energies (12 atoms, 64 k-points, bands at 4 k-points): 47 s on 16 vCPUs (Intel Xeon).", "Our DFT code, r²SCAN single point with band energies (12 atoms, 126 k-points, bands at 4 k-points): 15 s on 4 vCPUs (Intel Xeon).", "Our DFT code, r²SCAN DFPT Γ-point phonons, permittivity and Born charges with their ground state (12 atoms, 96 k-points, further k-points of its own for the field's response): 87 s on 4 vCPUs (Intel Xeon Platinum 8175M).", "pydefect, finite-size charge corrections, 21 runs: 2 to 3 s each on 4 vCPUs, summing to 46 s.", "Our DFT code, DD-RSH-CAM single point of a supercell, 5 runs (1 k-point): from 6.9 min (72 atoms) to 22 min (73 atoms, spin-polarised) on 4 vCPUs (Intel Xeon), summing to 58 min.", "Its runs, timed or not, include those on the perfect crystal, and the semilocal search for the defect's structures."]}}